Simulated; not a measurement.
{"formula": "Zr10CoBi6", "space_group": "P-31m", "property": "relaxed structure and formation energy", "method": {"name": "r²SCAN", "program": "dft", "known_error": "On magnetic metals in our tests, it missed measured formation enthalpies by 0.08 eV per atom and volumes by 2% on average. Its competing phases and elements may have used any of our builds. Put on one zero, their energies agreed within 0.13 meV per atom in nine of ten, but about one magnetic run in fifty ended in another state."}, "notes": ["A learned potential took the relaxation's first steps, and DFT finished it. No distortion of lower symmetry was looked for, except any that an order of spins or orbitals brings, so the crystal may be unstable against one.", "The values with spin–orbit coupling rest on a further run, with no atom moved and the spins started along c. All the others leave it out. In our tests on four compounds of Pb, formation energies lay 0.12 eV per atom below measured enthalpies on average without the coupling, and 0.03 below with it.", "The hull is built from a list of measured and predicted phases of these elements, in the same method. Most of those were relaxed by a learned potential and then loosely by DFT, which in a few left the potential's cell as it was.", "In our tests the cohesive energies of 22 transition metals missed by 0.4 eV per atom on average, and a compound carries its elements' errors in proportion.", "Without spin–orbit coupling, which lowers free atoms of Tl, Pb, Bi and Po, the cohesive energy is too high.", "The states at the Fermi level are averaged over about 0.1 eV.", "A label such as Zr1 counts that element's sites, in the structure's order.", "The formation energy is relative to ω-Zr (lower in r²SCAN than its usual form), ferromagnetic fcc Co (lower in r²SCAN than its usual form) and rhombohedral Bi.", "Our list of phases has no other structure of this formula, so none was compared.", "r²SCAN puts the magnetic metals Cr, Fe and Co too low in energy beside many of their compounds, so one that has been made can seem unstable, most of all where that element is among its competing phases. In our tests, the formation energies of CoSb, Co₂P, Zr₂Co, HfCo₂, FeGe, FeSi and Cr₃Si lay about 0.1 to 0.2 eV per atom above measured ones, but those of Pt's alloys with Cr or Fe (CrPt₃, FePt, FePt₃ and Fe₃Pt) lay about as far below."], "caution": "Some of these results are doubtful; see the notes after them.", "values": {"formation_energy_eV_per_atom": -0.429, "energy_above_hull_meV_per_atom": 18, "cohesive_energy_eV_per_atom": 4.86, "band_gap_eV": 0.0, "states_at_fermi_level_per_eV_per_atom": 0.79, "unenhanced_sommerfeld_coefficient_mJ_per_K2_per_mol_of_atoms": 1.87, "density_g_per_cm3": 9.48, "volume_Å3_per_atom": 22.93, "magnetic_order": "antiferromagnetic", "kind_of_order_is_decided_in_this_method": false, "net_moment_μB_per_formula_unit": 0.0, "formation_energy_with_spin_orbit_eV_per_atom": -0.393, "band_gap_with_spin_orbit_eV": 0.0, "states_at_fermi_level_with_spin_orbit_per_eV_per_atom": 0.81, "dimensions_of_bonding": 3, "is_polar": false, "nearest_neighbours_Å": {"Zr–Co": 2.53, "Zr–Zr": 2.97, "Zr–Bi": 2.99}, "neighbours": {"Zr1": "8 Zr (2 at 2.97 and 6 at 3.66 Å) and 6 Bi at 3.07 Å", "Zr2": "8 Zr (2 at 2.97 and 6 at 3.72 Å) and 6 Bi at 3.06 Å", "Zr3": "1 Co at 2.53 Å, 5 Bi (2 at 2.99, 2 at 3.19 and 1 at 3.30 Å) and 10 Zr at 3.52 to 3.75 Å", "Co": "6 Zr at 2.53 Å [octahedron]", "Bi": "9 Zr at 2.99 to 3.30 Å and 2 Bi at 3.49 and 3.51 Å"}, "shortest_distances_of_other_pairs_Å": {"Co–Bi": 3.73}, "lowest_mixture_of_other_formulas": [{"formula": "Zr10Bi7", "space_group": "P-31m", "share_of_atoms": 0.471, "formation_energy_eV_per_atom": -0.463, "structure_is_by_analogy": true}, {"formula": "Zr5CoBi3", "space_group": "P6_3/mcm", "share_of_atoms": 0.374, "formation_energy_eV_per_atom": -0.45, "structure_is_by_analogy": true}, {"formula": "Zr6CoBi2", "space_group": "P-62m", "share_of_atoms": 0.156, "formation_energy_eV_per_atom": -0.396, "structure_is_from": "the Materials Project"}], "energy_above_that_mixture_meV_per_atom": 18}, "structure": {"cell": {"a": 8.713, "c": 5.93}, "sites": [["Zr", "2c", "1/3", "2/3", 0], ["Zr", "2d", "1/3", "2/3", 0.5], ["Zr", "6k", 0.241, 0, 0.2384], ["Co", "1a", 0, 0, 0], ["Bi", "6k", 0.3928, 0, 0.749]], "relaxed_in": "r²SCAN", "before_relaxation": {"source": "a guess, made by putting other elements into another crystal's structure, and relaxing or resizing it with learned potentials", "space_group": "P-31m", "cell": {"a": 8.73, "c": 5.934}, "sites": [["Zr", "2c", "1/3", "2/3", 0], ["Zr", "2d", "1/3", "2/3", 0.5], ["Zr", "6k", 0.2417, 0, 0.2392], ["Co", "1a", 0, 0, 0], ["Bi", "6k", 0.393, 0, 0.747]]}}, "notes_on_the_results": {"notes": ["The relaxed crystal is itself among the listed phases, one built by analogy with a form of Zr₁₀HgBi₆.", "The magnetic order is undecided, since the lowest states are too close to rank with confidence. DFT often gives a metal weak moments that the real one lacks, so this one's may not be real."]}, "run_times": {"relaxation_and_ground_state": ["The learned potential PET-OMat, first guess at the structure, which DFT may not use (17 atoms): 10 s on 4 vCPUs (AMD EPYC).", "r²SCAN single point, 2 runs (17 atoms): 14 s (96 k-points, light settings) and 43 s (36 k-points, spin-polarised) on 4 vCPUs (AMD EPYC).", "r²SCAN single point, 6 runs (spin-polarised): from 16 s (17 atoms, 96 k-points, light settings) to 2.4 min (34 atoms, 162 k-points) on 16 vCPUs, summing to 6.2 min.", "r²SCAN relaxation (17 atoms, 175 k-points, spin-polarised, 5 steps): 71 s on 16 vCPUs (AMD EPYC).", "r²SCAN single point with band energies (34 atoms, 162 k-points, bands at 124 k-points, spin-polarised): 4.7 min on 16 vCPUs (AMD EPYC).", "r²SCAN single point with density of states (34 atoms, 24 k-points, 192-point k-mesh for the density of states, spin-polarised): 1.7 min on 16 vCPUs (AMD EPYC).", "r²SCAN+SOC single point with density of states (34 atoms, 24 k-points, 192-point k-mesh for the density of states): 7.8 min on 16 vCPUs (AMD EPYC).", "Together these used 5.8 vCPU-hours."]}}